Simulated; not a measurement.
{"material": "amorphous Zn₇₉Ga₂₁ oxide", "nominal_atomic_percent": {"Ga": 9.98, "O": 52.49, "Zn": 37.53}, "how_its_cells_were_made": "The learned potential PET-MAD-S 1.6 cooled 6 melts of about 100 atoms (starting temperature 2700 to 3100 K) at 59 to 68 K/ps, with its pressure corrected to DFT's, to 45% of their starting temperature, and then to 300 K in a few ps. VASP, in r²SCAN+rVV10 without spin, then relaxed each glass's atoms and volume at 0 K. Springs kept the hot anions from pairing. So fast a quench leaves more disorder than a real glass has, and the composition may really crystallise or unmix.", "cell": "Number 1 of 6. One cell's values scatter about the glass's.", "atoms_in_the_cell": {"Ga": 10, "O": 53, "Zn": 38}, "structure": {"method": "A learned potential's quench, last relaxed in r²SCAN+rVV10 by our DFT code.", "cubic_cell_side_angstrom": 10.985, "positions_angstrom": {"Ga": [[5.27, 7.0, 5.19], [3.06, 1.8, 8.17], [9.49, 4.05, 5.17], [7.51, 0.8, 1.43], [9.04, 9.84, 3.13], [0.91, 9.68, 3.88], [2.25, 4.6, 8.9], [3.52, 4.44, 3.76], [9.77, 9.15, 8.55], [1.99, 10.5, 9.81]], "O": [[4.36, 1.96, 9.41], [7.02, 1.62, 8.06], [9.59, 5.83, 5.88], [6.42, 0.17, 5.2], [10.93, 3.56, 4.15], [1.36, 1.48, 1.9], [4.7, 7.38, 6.91], [8.45, 9.86, 9.58], [10.96, 7.79, 8.64], [8.1, 4.28, 0.47], [0.01, 3.99, 1.0], [2.4, 9.23, 8.5], [6.8, 6.85, 8.92], [5.51, 4.52, 9.85], [9.6, 2.1, 9.32], [5.34, 8.25, 3.89], [10.46, 3.04, 6.83], [3.77, 5.98, 4.78], [3.05, 6.21, 8.59], [10.7, 9.76, 2.39], [8.64, 4.87, 3.49], [2.6, 4.97, 2.31], [2.46, 3.44, 7.52], [6.63, 0.93, 10.86], [9.25, 1.31, 1.13], [0.11, 6.62, 2.98], [6.88, 6.17, 5.49], [9.3, 0.05, 4.52], [3.41, 10.66, 10.96], [10.56, 10.42, 7.39], [5.14, 3.59, 4.14], [8.53, 8.4, 7.26], [4.06, 0.23, 3.33], [7.45, 10.17, 2.29], [7.07, 2.04, 2.77], [5.33, 4.22, 7.07], [2.57, 3.12, 4.73], [1.31, 0.31, 4.65], [8.36, 4.69, 8.26], [4.04, 1.27, 6.67], [3.99, 2.51, 1.59], [8.39, 8.49, 4.22], [5.52, 10.05, 8.42], [2.5, 4.04, 10.59], [1.5, 7.15, 0.32], [2.15, 8.71, 2.85], [1.23, 5.82, 6.22], [1.57, 0.96, 8.71], [0.48, 10.1, 10.74], [0.22, 8.69, 5.3], [7.97, 3.05, 5.5], [3.08, 9.53, 5.78], [0.45, 5.13, 9.06]], "Zn": [[10.49, 4.84, 2.63], [8.38, 6.63, 4.25], [10.93, 0.46, 1.06], [4.1, 9.17, 7.42], [9.52, 2.98, 0.19], [4.4, 3.41, 10.95], [8.08, 0.76, 9.55], [1.81, 7.58, 9.39], [1.98, 3.29, 1.36], [7.65, 3.81, 2.23], [3.2, 0.47, 5.12], [10.76, 6.3, 7.49], [2.98, 6.45, 6.57], [1.31, 9.6, 6.77], [0.22, 6.79, 4.85], [0.81, 5.41, 0.06], [5.06, 0.18, 10.07], [7.01, 8.78, 8.73], [3.17, 0.66, 1.6], [3.75, 9.26, 3.79], [6.58, 9.65, 4.07], [10.11, 3.88, 8.67], [0.95, 1.96, 3.77], [0.69, 8.68, 1.07], [4.07, 3.18, 6.05], [9.34, 9.52, 5.83], [10.78, 1.29, 7.88], [1.16, 3.83, 5.94], [5.1, 5.94, 8.41], [8.24, 2.9, 7.42], [5.12, 1.9, 3.11], [7.36, 5.22, 9.98], [5.91, 0.4, 6.99], [5.81, 3.05, 8.6], [7.84, 1.31, 4.56], [6.44, 4.28, 5.42], [2.0, 6.77, 2.41], [7.92, 6.45, 7.25]]}}, "density": {"method": "The volume that VASP's r²SCAN+rVV10 gave after the learned potential's quench.", "known_error": "It was 4% from the measured density (root mean square) in 45 oxide glasses and dense films.", "g_per_cm3": 5.05}, "thermal_conductivity": {"method": "Calculated by the harmonic theory of Allen and Feldman, in r²SCAN+rVV10 without spin, by our plane-wave PAW DFT code. That relaxed the cell's atoms again at its volume, to 0.003 eV/Å, and found its force constants by perturbation theory, at 500 eV and Γ. They were interpolated to 4×4×4 wavevectors, with the long-ranged forces of the Born charges. A mode's diffusivity sums its couplings to the others by the heat flux, and we gave that sum's delta function a Gaussian's standard deviation of 0.92 meV, which is four spacings of the lower half of the modes. The modes have Bose–Einstein statistics, and the structure is frozen at every temperature. Anharmonicity, the long free paths of sound waves, any electrons' heat and a film's interfaces are left out.", "known_error": "It usually reads low, and it failed its check on films. For about 55 bulk oxide glasses at room temperature, it gave a median 0.8 of the measured value, and 0.65 to 1.1 for eight in ten. About a quarter of those were measured as diffusivities, which we multiplied by our own heat capacities. For 19 oxide and nitride films the median was 0.8 too, but that range was 0.5 to 1.6, and it predicted the changes between one laboratory's films no better than assuming none. In–Zn and In–Ga–Zn oxides read 0.45 to 0.75, and no oxide of Hf or Zr could be checked. Other temperatures are nearly unchecked, and the cold values can be much lower still, as Si₃N₄'s was at 100 K.", "at_300_k_w_per_m_k": 0.69, "along_x_y_and_z_at_300_k_w_per_m_k": [0.732, 0.709, 0.629], "by_temperature_w_per_m_k": {"100 K": 0.429, "150 K": 0.539, "200 K": 0.61, "250 K": 0.658, "300 K": 0.69, "400 K": 0.729, "500 K": 0.75, "600 K": 0.762}}, "dielectric_response": {"method": "Perturbation theory in r²SCAN+rVV10 by our DFT code, on a shifted 2×2×2 mesh, with the ions' part from the harmonic modes at Γ. One soft mode can dominate that part in a cell.", "known_error": "These weren't themselves checked against measurements. In 356 oxide cells both constants were a median 2% above those of a method in VASP, whose static constant erred by about 25% against measured oxides. That one was 1.6 to 1.8 times too high for five of nine films with much La or Zr, and only 0.4 to 0.6 of the four highest measured constants, those of Nb₂O₅, SrTa₂O₆, LaLuO₃ and a bismuth borate.", "electronic_dielectric_constant": 3.76, "static_dielectric_constant": 11.1, "mean_born_charges_e": {"Ga": 2.68, "O": -1.98, "Zn": 2.05}}, "run_times": ["r²SCAN+rVV10 relaxation, perturbation theory with a field and Allen–Feldman sums in our DFT code (101 atoms): 767 s on 16 vCPUs (AMD EPYC)."]}